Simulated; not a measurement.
{"formula": "C2H5N9O", "space_group": "P2_1/c", "property": "effective masses", "method": {"name": "r²SCAN+rVV10 without spin–orbit coupling or phonons, as the bare bands' conductivity masses, averaged over each edge's carriers at 300 K", "program": "The DFT code and BoltzTraP2 26.3.1"}, "notes": ["A carrier's mass is the harmonic mean over directions.", "The distance to the next band is the least at one k-point, among the states within 0.1 eV of the edge.", "A density-of-states mass gives the effective density of states at 300 K, and can lie under the conductivity mass where a band isn't parabolic.", "Coordinates of k are in the reciprocal axes of the conventional cell.", "The remaining notes are on the crystal's structure and ground state.", "In a crystal of molecules, the gap in r²SCAN+rVV10 was typically 35 to 45% narrower than by G₀W₀ in our tests."], "caution": "Some of these results are doubtful; see the notes after them.", "structure": {"cell": {"a": 9.255, "b": 10.466, "c": 6.559, "beta": 90.31}, "sites": [["C", "4e", 0.1594, 0.1317, 0.4359], ["C", "4e", 0.3307, 0.5236, 0.8289], ["H", "4e", 0.1235, 0.561, 0.9372], ["H", "4e", 0.1368, 0.6413, 0.3759], ["H", "4e", 0.2851, 0.5689, 0.3211], ["H", "4e", 0.3136, 0.7324, 0.8007], ["H", "4e", 0.3432, 0.2502, 0.3563], ["O", "4e", 0.2265, 0.6456, 0.2981], ["N", "4e", 0.0305, 0.1664, 0.5048], ["N", "4e", 0.0337, 0.2049, 1.0128], ["N", "4e", 0.1562, 0.1603, 0.955], ["N", "4e", 0.1982, 0.0093, 0.3995], ["N", "4e", 0.2382, 0.2376, 0.406], ["N", "4e", 0.3722, 0.6437, 0.7903], ["N", "4e", 0.4383, 0.056, 0.2877], ["N", "4e", 0.454, 0.0198, 0.7773], ["N", "4e", 0.4914, 0.1382, 0.7767]], "relaxed_in": "r²SCAN+rVV10", "starting_structure": "a measured one from the Crystallography Open Database"}, "values": {"electron_mass_mₑ": 9.2, "electron_masses_by_direction_mₑ": {"along b": 5.2, "at 5° from the normal to the bc plane": 13, "at 5° from c": 18}, "electron_density_of_states_mass_mₑ": 10, "effective_density_of_conduction_states_at_300_K_per_cm3": 8.2e+20, "conduction_bottom_at": "near k = (0, 0.21, 0)", "distance_to_the_next_conduction_band_eV": 0.0, "hole_mass_mₑ": 7.0, "hole_masses_by_direction_mₑ": {"at 21° from c": 4.2, "along b": 8.7, "at 14° from [101]": 14}, "hole_density_of_states_mass_mₑ": 6.1, "effective_density_of_valence_states_at_300_K_per_cm3": 3.8e+20, "valence_top_at": "zone-boundary point k = (0.5, 0, 0)", "distance_to_the_next_valence_band_eV": 0.0}, "ground_state": {"method": "r²SCAN+rVV10", "program": "dft", "energy_above_hull_meV_per_atom": 263, "magnetic_order": "none"}, "notes_on_the_results": {"notes": ["A check of the slopes at some points suggests that the interpolation makes the electrons about 8% too heavy.", "The remaining notes are on the crystal's structure and ground state.", "Its volume ends 5% smaller than in the measured structure from which it began. The calculation leaves out thermal and zero-point expansion."], "on_the_method": {"known_error": "We have no test on crystals of molecules or on bands as narrow as its electrons' and holes', whose masses depend strongly on the functional, and whose real carriers often hop as small polarons."}}, "run_times": {"this_property": ["r²SCAN+rVV10 single point with band energies, 6 runs (68 atoms, 16 k-points): from 8 s (bands at 1 k-point) to 2.5 min (bands at 320 k-points) on 16 vCPUs, summing to 5.8 min.", "BoltzTraP2, band interpolation and Boltzmann transport (68 atoms, 12 bands, 475 irreducible k-points): 5 s on 4 vCPUs (Intel Xeon).", "Together these used 94 vCPU-minutes."]}}